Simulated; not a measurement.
{"formula": "BaSnF6", "space_group": "R-3", "property": "band gap under pressure", "method": {"name": "r²SCAN, from cells of slightly less and more volume with the shape and atoms relaxed, at 0 K", "program": "dft", "known_error": "In our tests of r²SCAN on nine mostly stiff crystals without moments, the gap's dE/d ln V was on average 1.0 eV from the measured one and its dE/dP 7 meV per GPa, though a soft crystal's error per GPa can be many times that."}, "notes": ["The slopes leave out spin–orbit coupling, which can change them.", "The remaining notes are on the crystal's structure and ground state.", "The gap of a halide in r²SCAN is typically 25 to 35% too narrow, by our tests."], "caution": "Some of these results are doubtful; see the notes after them.", "structure": {"cell": {"a": 7.407, "c": 7.383}, "sites": [["Ba", "3a", 0, 0, 0], ["Sn", "3b", 0, 0, 0.5], ["F", "18f", 0.0669, 0.2346, 0.6657]], "relaxed_in": "r²SCAN", "starting_structure": "a calculated one from the Materials Project"}, "values": {"gap_slope_with_pressure_meV_per_GPa": null, "gap_slope_with_log_volume_eV": null, "least_direct_gap_slope_with_log_volume_eV": -4.24, "hydrostatic_bulk_modulus_GPa": 43.1}, "ground_state": {"method": "r²SCAN", "program": "dft", "energy_above_hull_meV_per_atom": 0, "band_gap_eV": 6.38, "band_gap_with_spin_orbit_eV": 6.39, "magnetic_order": "none"}, "notes_on_the_results": {"notes": ["With 2% less and more volume (steps of 0.02 in ln V), and the shape and atoms relaxed, the pressure changes by +0.92 and −0.81 GPa, which is a bulk modulus of 43.1 GPa. Each 1% of volume changes a by 0.36% and c by 0.28%.", "The r²SCAN gap changes by +48 meV when squeezed and by −82 meV when stretched. Those make no single slope, as the top of the valence bands moves to another k-point when squeezed. The squeezed side alone gives a dE/d ln V of −2.39 eV and the stretched side −4.11, and neither counts as a result.", "The least direct gap changes by +87 meV when squeezed and by −82 meV when stretched, so its dE/d ln V is −4.24 eV and its dE/dP is 98.4 meV per GPa."]}, "run_times": {"this_property": ["r²SCAN relaxation in a fixed cell, 5 runs (8 atoms, 320 k-points): from 5 s (3 steps) to 12 s (4 steps) on 16 vCPUs (AMD EPYC), summing to 35 s.", "r²SCAN single point with band energies, 3 runs (8 atoms, 81 k-points): from 7 s to 8 s (both of those: bands at 32 k-points) on 4 vCPUs (AMD EPYC), summing to 23 s.", "Together these used 11 vCPU-minutes."]}}